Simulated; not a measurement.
{"formula": "KGaP2S7", "space_group": "C2", "property": "effective masses", "method": {"name": "r²SCAN without spin–orbit coupling or phonons, as the bare bands' conductivity masses, averaged over each edge's carriers at 300 K", "program": "The DFT code and BoltzTraP2 26.3.1", "known_error": "In our tests against HSE06 with spin–orbit coupling, r²SCAN's mean masses were 8% off for the electrons of 12 semiconductors and 13% off for the holes of nine, which were mostly too light."}, "notes": ["A carrier's mass is the harmonic mean over directions.", "The distance to the next band is the least at one k-point, among the states within 0.1 eV of the edge.", "Coordinates of k are in the reciprocal axes of the conventional cell.", "The remaining notes are on the crystal's structure and ground state.", "The gap in r²SCAN is typically 20 to 30% too narrow, by our tests."], "values": {"electron_mass_mₑ": 2.4, "electron_masses_by_direction_mₑ": {"along b": 1.5, "along [101]": 2.1, "at 17° from [10−1]": 8.9}, "electron_density_of_states_mass_mₑ": 3.0, "effective_density_of_conduction_states_at_300_K_per_cm3": 1.3e+20, "conduction_bottom_at": "Γ", "distance_to_the_next_conduction_band_eV": 0.66, "hole_mass_mₑ": 2.1, "hole_masses_by_direction_mₑ": {"along b": 1.3, "at 19° from the normal to the bc plane": 1.8, "at 19° from c": 11}, "hole_density_of_states_mass_mₑ": 3.5, "effective_density_of_valence_states_at_300_K_per_cm3": 1.6e+20, "valence_top_at": "near k = (0.16, 0, −0.2)", "distance_to_the_next_valence_band_eV": 0.12}, "structure": {"cell": {"a": 8.603, "b": 9.757, "c": 6.413, "beta": 97.05}, "sites": [["K", "2a", 0, 0, 0], ["Ga", "2b", 0, 0.595, 0.5], ["P", "4c", 0.2025, 0.254, 0.5764], ["S", "2b", 0, 0.1267, 0.5], ["S", "4c", 0.1475, 0.4251, 0.7296], ["S", "4c", 0.1651, 0.6288, 0.2203], ["S", "4c", 0.1841, 0.7734, 0.6782]], "relaxed_in": "r²SCAN", "starting_structure": "a calculated one from the Open Quantum Materials Database"}, "ground_state": {"method": "r²SCAN", "program": "dft", "energy_above_hull_meV_per_atom": 28, "magnetic_order": "none"}, "notes_on_the_results": {"notes": ["The valence band comes within 0.02 eV of its top at Γ too."]}, "run_times": {"this_property": ["r²SCAN single point with band energies, 5 runs (11 atoms, 36 k-points): from 9 s (bands at 72 k-points) to 21 s (bands at 254 k-points) on 16 vCPUs (Intel Xeon), summing to 83 s.", "r²SCAN single point with band energies (11 atoms, 36 k-points, bands at 1 k-point): 10 s on 4 vCPUs (Intel Xeon).", "BoltzTraP2, band interpolation and Boltzmann transport (11 atoms, 4 bands, 572 irreducible k-points): 6 s on 4 vCPUs (AMD EPYC).", "Together these used 23 vCPU-minutes."]}}